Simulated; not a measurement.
{"formula": "RbReO4", "space_group": "I4_1/a", "property": "surface energy and band edges", "of": {"face": "(1 0 1)", "termination": "Rb, with O at 0.30 Å beneath it as cut"}, "method": {"name": "r²SCAN on a slab, with HSE06 for the band edges that are marked so", "program": "dft", "known_error": "In our tests on ten faces, ionisation energies were on average 0.4 eV off in HSE06 and 0.8 in r²SCAN, and up to 1.1 and 1.7 too low (MgO), and seven faces' affinities 0.3 and 0.4 eV off on average, and up to 0.9 and 1.2; the surface energy is untested."}, "notes": ["The cut breaks 14.3 Rb–O (2.91 to 2.99 Å) bonds per nm², for the two new faces together.", "The slab is bare and stoichiometric. A learned potential (PET-OMat) chose its cut and starting positions, from which r²SCAN relaxed it, with its middle held. A reconstruction may have been missed.", "The values leave out spin–orbit coupling.", "The remaining notes are on the crystal's structure and ground state.", "The gap in r²SCAN is typically 20 to 30% too narrow, by our tests."], "values": {"surface_energy_J_per_m2": 0.2, "ionisation_energy_eV": 6.84, "electron_affinity_eV": 2.11, "ionisation_energy_hse06_eV": 7.62, "electron_affinity_hse06_eV": 1.8, "gap_at_face_eV": 4.73, "tensile_surface_stress_averaged_over_directions_N_per_m": 0.0, "outer_atoms_move_out_from_slab_middle_A": {"Rb": -0.19}}, "structure": {"origin_choice": 2, "cell": {"a": 5.89, "c": 12.98}, "sites": [["Rb", "4a", 0, 0.25, 0.125], ["Re", "4b", 0, 0.25, 0.625], ["O", "16f", 0.1181, 0.0399, 0.7012]], "relaxed_in": "r²SCAN", "starting_structure": "a calculated one from the Materials Project", "slab": {"atoms": 36, "thickness_A": 16.1, "surface_cell": {"a": 5.89, "b": 7.71, "gamma": 112.5}}}, "ground_state": {"method": "r²SCAN", "program": "dft", "energy_above_hull_meV_per_atom": 0, "magnetic_order": "none"}, "notes_on_the_results": {"notes": ["Another cut of this face gives 0.26 J/m²."]}, "run_times": {"this_property": ["The learned potential PET-OMat, first guess at the structure, which DFT may not use (12 atoms): 8 s on 4 vCPUs (AMD EPYC).", "The learned potential PET-OMat, screening and relaxations of candidate slabs, 3 runs (at most 128 atoms): from 1.7 min (1 face) to 13 min (15 faces) on 16 vCPUs (AMD EPYC), summing to 16 min.", "r²SCAN relaxation in a fixed cell, 8 runs (cell with vacuum): from 13 s (24 atoms, 9 k-points, 6 steps) to 42 s (36 atoms, 9 k-points, 6 steps) on 16 vCPUs (Intel Xeon), summing to 3.6 min.", "r²SCAN single point, 8 runs: from 9 s (12 atoms, 4×4×4 k-mesh) to 39 s (36 atoms, 4 k-points, cell with vacuum) on 4 vCPUs (Intel Xeon), summing to 3.1 min.", "r²SCAN single point, 7 runs (cell with vacuum): from 7 s (24 atoms, 12 k-points) to 33 s (36 atoms, 12 k-points) on 16 vCPUs, summing to 2.7 min.", "r²SCAN single point with band energies, 4 runs (cell with vacuum): from 25 s (36 atoms, 12 k-points, bands at 29 k-points) to 46 s (36 atoms, 16 k-points, bands at 38 k-points) on 16 vCPUs, summing to 2.6 min.", "r²SCAN single point with band energies (12 atoms, 32 k-points, bands at 1 k-point): 8 s on 4 vCPUs (Intel Xeon).", "HSE06 single point, 5 runs: from 13 s (12 atoms, 32 k-points) to 74 s (36 atoms, 4 k-points, cell with vacuum) on 16 vCPUs (Intel Xeon), summing to 3.1 min.", "Together these used 7.7 vCPU-hours.", "These runs were for 4 cuts of its faces together."]}}